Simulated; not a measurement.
{"formula": "MgCu4Sn", "space_group": "F-43m", "property": "orbital make-up of the electronic states", "method": {"name": "r²SCAN, with Löwdin's projections of the states", "program": "our DFT code", "known_error": "In our tests on 61 crystals, our DFT code and VASP agreed within 0.05 eV on a centre and 1 point on a share nine times in ten, but another choice of orbitals often changes a share by 10 to 60% of itself, and typically moves a centre by 0.1 eV, or by 0.3 for an early metal's d and 0.7 for a metal's p."}, "notes": ["Our DFT code projects the states on free atoms' orbitals, made orthogonal by Löwdin's method, and our own script averages over energy, so counts and shares are approximate.", "A shell's centre is the mean energy of the middle 80% of its filled states, over all its element's atoms, and its marks are the means around their 10% and 90% points. Its count includes its share of the bonds, so a formally empty shell has one too.", "Energies are from the Fermi level, and states are counted down to −12 eV, or −17 for Sn 5s and Sn 5p. A shell may have gaps between its marks, so its centre is a mean and needn't be a level. Weight in a distant band can pull a mark far out, and the centre too.", "Densities of states are of both spins, and are converged to about 5%, except beside narrow peaks and in dips. Those at the Fermi level are averaged over about 0.1 eV, so beside a steep edge they take in its tail.", "These states are calculated without spin–orbit coupling, which would split Sn 5p."], "caution": "Some of these results are doubtful; see the notes after them.", "values": {"filled_shells": {"Cu 3d": {"electrons_per_atom": 9.8, "centre_eV": -3.08, "lower_mark_eV": -4.4, "upper_mark_eV": -1.9}, "Sn 5s": {"electrons_per_atom": 1.6, "centre_eV": -7.75, "lower_mark_eV": -9.9, "upper_mark_eV": -1.8}, "Sn 5p": {"electrons_per_atom": 3.6, "centre_eV": -3.55, "lower_mark_eV": -6.6, "upper_mark_eV": -0.6}}, "states_at_the_fermi_level_per_eV_per_atom": 0.14, "mean_states_per_eV_per_atom_in_ranges_from_the_fermi_level": {"−1.5 to 0 eV": 0.44, "−0.3 to 0 eV": 0.19, "0 to 0.3 eV": 0.11, "0 to 1.5 eV": 0.21}, "shares_at_the_fermi_level_percent": {"Sn 5p": 32, "Cu 3d": 25, "Sn 5s": 1, "the rest": 42}, "states_at_the_fermi_level_per_eV_per_atom_of_its_element": {"Cu 3d": 0.052, "Sn 5s": 0.01, "Sn 5p": 0.28}}, "structure": {"cell": {"a": 6.989}, "sites": [["Mg", "4a", 0, 0, 0], ["Cu", "16e", 0.6255, 0.6255, 0.6255], ["Sn", "4c", 0.25, 0.25, 0.25]], "relaxed_in": "r²SCAN", "starting_structure": "a calculated one from the Materials Project"}, "ground_state": {"method": "r²SCAN", "program": "our DFT code", "energy_above_hull_meV_per_atom": 0, "magnetic_order": "none"}, "notes_on_the_results": {"notes": ["Within 1.5 eV of the Fermi level the density of states, per eV and atom and averaged over about 0.1 eV, is highest (0.60) at −0.85 eV. Within 1.5 eV of the Fermi level it is lowest (0.085) at +0.50 eV.", "The rest of the states lies in shells that aren't named, such as most elements' outer s, or in no orbital, as between the atoms. At the Fermi level it is so large that the named shells are a poor description. Most metals' empty p shells aren't projected on, so their neighbours' counts and shares take in part of that weight."]}, "run_times": {"this_property": ["Our DFT code, r²SCAN single point with density of states (6 atoms, 9×9×9 k-mesh, 16×16×16 k-mesh for the density of states): 40 s on 4 vCPUs (AMD EPYC)."]}}